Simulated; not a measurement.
{"formula": "Mg2Ag3In", "space_group": "Cmmm", "property": "plasma frequency and Fermi velocity", "method": {"name": "r²SCAN", "program": "The DFT code and BoltzTraP2 26.3.1", "known_error": "In our tests on 28 metals, its plasma frequencies missed the measured ones by 13% in the median and were mostly too high, most of all in the magnets Fe and FeSn, at 1.7 and 2.6 times the measured."}, "notes": ["BoltzTraP2 interpolated the bands from 7476 irreducible k-points. The sums over the Fermi surface are at 300 K, without spin–orbit coupling. The plasma frequency is Drude's, unscreened. All electrons are taken to have one mean free path λ, which isn't calculated. Correlations that make electrons heavier are left out."], "caution": "The crystal's structure or ground state is in some doubt; see the notes after the results.", "structure": {"cell": {"a": 4.705, "b": 14.149, "c": 6.684}, "sites": [["Mg", "2a", 0, 0, 0], ["Mg", "2d", 0, 0, 0.5], ["Mg", "4i", 0, 0.3337, 0], ["Ag", "4l", 0, 0.5, 0.2369], ["Ag", "8n", 0, 0.1661, 0.2399], ["In", "4j", 0, 0.3373, 0.5]], "relaxed_in": "r²SCAN", "starting_structure": "a calculated one from the Alexandria database"}, "values": {"plasma_frequency_eV": 6.88, "rms_fermi_velocity_1e5_m_per_s": 12.0, "resistivity_times_mean_free_path_1e-16_ohm_m2": 12.9, "lowest_plasma_frequency_eV": 6.67, "highest_plasma_frequency_eV": 7.27, "resistivity_times_mean_free_path_along_best_axis_1e-16_ohm_m2": 11.6, "resistivity_times_mean_free_path_along_worst_axis_1e-16_ohm_m2": 13.7}, "ground_state": {"method": "r²SCAN", "program": "dft", "energy_above_hull_meV_per_atom": 13, "magnetic_order": "none"}, "notes_on_the_results": {"notes": ["The plasma frequency is 7.27 eV along a, 6.69 along c and 6.67 along b, with a root mean square of 6.88. On their own k-mesh, these sums have 0.23 states per eV and atom at the Fermi level.", "The resistivity times λ is 11.6 × 10⁻¹⁶ Ω m² along a, 13.7 along b and 13.7 along c, with a harmonic mean of 12.9.", "The remaining notes are on the crystal's structure and ground state.", "Another structure of this formula, one built by analogy with a form of Y₃Mg₂In, in space group P-3m1, lies 12 meV per atom below the crystal."]}, "run_times": {"this_property": ["r²SCAN single point with band energies, 21 runs (12 atoms, 192 k-points): from 9 s (bands at 70 k-points) to 38 s (bands at 935 k-points) on 16 vCPUs, summing to 8.5 min.", "BoltzTraP2, band interpolation and Boltzmann transport, 5 runs (12 atoms): from 15 s (6 bands, 168 irreducible k-points) to 48 s (7 bands, 2,800 irreducible k-points) on 4 vCPUs (Intel Xeon), summing to 1.9 min.", "BoltzTraP2, band interpolation and Boltzmann transport (12 atoms, 7 bands, 7,476 irreducible k-points): 3.1 min on 32 vCPUs (Intel Xeon).", "Together these used 4.0 vCPU-hours."]}}